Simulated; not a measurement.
{"formula": "LuHCl2", "space_group": "P6_3/mmc", "property": "relaxed structure and formation energy", "method": {"name": "r²SCAN+rVV10", "program": "dft", "known_error": "On layered crystals in our tests, it missed measured formation enthalpies by 0.08 eV per atom and volumes by 1.9% on average. Its competing phases and elements may have used any of our builds. Put on one zero, their energies agreed within 0.13 meV per atom in nine of ten, but about one magnetic run in fifty ended in another state."}, "notes": ["A learned potential took the relaxation's first steps, and DFT finished it. No distortion of lower symmetry was looked for, except any that an order of spins or orbitals brings, so the crystal may be unstable against one.", "The hull is built from a list of measured and predicted phases of these elements, in the same method. Most of those were relaxed by a learned potential and then loosely by DFT, which in a few left the potential's cell as it was.", "The formation energy leaves out zero-point energy, which matters with so much hydrogen.", "The formation energy is relative to hcp Lu (ferromagnetic in r²SCAN+rVV10, unlike the real metal; the moments lower that metal by about 25 meV per Lu atom), H₂ molecules and Cl₂ molecules.", "Our list of phases has no other structure of this formula, so none was compared.", "The gap of a halide in r²SCAN+rVV10 is typically 25 to 35% too narrow, by our tests."], "values": {"formation_energy_eV_per_atom": -2.036, "energy_above_hull_meV_per_atom": 0, "cohesive_energy_eV_per_atom": 4.42, "band_gap_eV": 4.6, "gap_is_direct": true, "least_direct_gap_eV": 4.6, "density_g_per_cm3": 5.59, "volume_Å3_per_atom": 18.34, "magnetic_order": "none", "dimensions_of_bonding": 2, "is_polar": false, "nearest_neighbours_Å": {"Lu–H": 2.09, "Lu–Cl": 2.72}, "neighbours": {"Lu": "3 H at 2.09 Å and 6 Cl at 2.72 Å", "H": "3 Lu at 2.09 Å", "Cl": "3 Lu at 2.72 Å"}, "shortest_distances_of_other_pairs_Å": {"Lu–Lu": 3.61}, "lowest_mixture_of_other_formulas": [{"formula": "LuCl3", "space_group": "R-3", "share_of_atoms": 0.667, "formation_energy_eV_per_atom": -2.621, "structure_is_by_analogy": true}, {"formula": "LuH3", "space_group": "P-3c1", "share_of_atoms": 0.333, "formation_energy_eV_per_atom": -0.712, "structure_is_from": "the Materials Project"}], "energy_above_that_mixture_meV_per_atom": -52}, "structure": {"cell": {"a": 3.615, "c": 12.968}, "sites": [["Lu", "2b", 0, 0, 0.25], ["H", "2c", "1/3", "2/3", 0.25], ["Cl", "4f", "1/3", "2/3", 0.6158]], "relaxed_in": "r²SCAN+rVV10", "before_relaxation": {"source": "a calculated one from the Alexandria database", "space_group": "P6_3/mmc", "cell": {"a": 3.647, "c": 14.158}, "sites": [["Lu", "2b", 0, 0, 0.25], ["H", "2c", "1/3", "2/3", 0.25], ["Cl", "4f", "1/3", "2/3", 0.6273]]}}, "notes_on_the_results": {"notes": ["Through its 3 H and 6 Cl, Lu shares faces with 6 Lu.", "The strongest bonds, judged by their lengths, form layers, and the shortest contact between those is Cl–Cl at 3.66 Å.", "No moments survive from a start with parallel spins.", "The band gap is direct, at Γ."]}, "run_times": {"relaxation_and_ground_state": ["The learned potential PET-MAD, first guess at the structure, which DFT may not use (8 atoms): 11 s on 4 vCPUs (AMD EPYC).", "r²SCAN+rVV10 single point (8 atoms, 98 k-points, spin-polarised): 18 s on 4 vCPUs (Intel Xeon).", "r²SCAN+rVV10 relaxation (8 atoms, 98 k-points, 7 steps): 22 s on 4 vCPUs (Intel Xeon).", "r²SCAN+rVV10 relaxation (8 atoms, 300 k-points, 2 steps): 7 s on 16 vCPUs (Intel Xeon).", "r²SCAN+rVV10 single point with band energies, 2 runs (8 atoms, 98 k-points): 9 s (bands at 3 k-points) and 15 s (bands at 57 k-points) on 4 vCPUs (Intel Xeon).", "Together these used 6.9 vCPU-minutes."]}}